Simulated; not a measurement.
{"material": "amorphous B₀.₈Ti₀.₂O₁.₆ on 4H-SiC", "family": "amorphous insulators on GaN and silicon carbide", "design": {"channel": "4H-SiC", "host": "B", "guest": "Ti", "share": 0.2, "nitrogen": 0}, "what": "one cell of amorphous B₀.₈Ti₀.₂O₁.₆", "formula": "Ti10B40O80", "method": "Quenched from the melt with the learned potential PET-MAD, which also gave the vibrations, and relaxed with its cell in r²SCAN (our DFT code). The gap with vibrations is from one snapshot, so its difference from the gap at rest is noisy. A gap is at Γ. It passes over one filled level for every 20 anions, and up to as many empty ones that are spread over fewer than ten atoms. The optical permittivity is from r²SCAN in VASP.", "check_against_measurements": {"summary": "Barriers for holes were compared with 18 photoemission values from three groups, mostly of simple oxides on GaN. A change of insulator within one group's values was 0.63 eV off, against 1.03 eV for predicting no change, but among the metal oxides alone it was hardly better than predicting no change. Barriers for electrons failed the same check (1.6 eV off, no better than no change), and oxynitrides, the interface's own dipole and the other properties are unchecked.", "properties": {"barrier for holes": {"bar": "missed, with an error in a change of 0.63 eV, where 0.5 was allowed and predicting no change gives 1.03", "least_change_taken_as_resolved": "0.65 eV"}}, "failed": {"barrier for electrons": "an error in a change of 1.63 eV, against a bar of 0.50 and 1.60 for predicting no change"}}, "known_limit": "Against 12 measured cases on GaN and SiC, ten of this method's conduction edges were within about 0.8 eV, as often high as low. MgO's was about 3 eV too low, and that of an oxide of Al and Ti 1.5 eV too high. So a change in the barrier for electrons between insulators was no better than predicting none.", "caveats": ["By our own rule, a cell is partly crystallised if its cations' strongest Bragg peak is over half a perfect crystal's. Glassy ones have 0.15 to 0.4 of it, and some lie between.", "The hybrid's gaps of these glasses can miss those of real films by about 2 eV either way. Silica's is 9.9 eV against a measured 8.9 (Afanas'ev and Stesmans, 2000), and MgO's barriers on GaN are 2.3 eV for holes and 0.1 for electrons, against a measured 1.2 and 2.8 (Supardan and colleagues, 2019)."], "quench_ps": 14.1, "partly_crystallised": false, "density_g_cm3": 1.943, "optical_permittivity_zz": 2.505, "gap_ev": {"r2scan": 3.858, "hse06": 5.292, "dielectric_dependent_pbe0": 7.627, "dielectric_dependent_pbe0_with_vibrations": 7.115}, "cations": {"B": {"anions_around": 3.0, "median_bond_angstrom": 1.367}, "Ti": {"anions_around": 5.1, "median_bond_angstrom": 1.852}}, "largest_force_left_ev_angstrom": 0.009, "structure_from_learned_potential": {"lattice_angstrom": [[12.239, 0.0, 0.0], [0.0, 12.239, 0.0], [0.0, 0.0, 12.239]], "sites_fractional": [["O", 0.6748, 0.2304, 0.3352], ["O", 0.6386, 0.8017, 0.0027], ["B", 0.7008, 0.7403, 0.6175], ["O", 0.7787, 0.3406, 0.1947], ["O", 0.1983, 0.6505, 0.2667], ["B", 0.9809, 0.178, 0.3659], ["O", 0.949, 0.8811, 0.2297], ["O", 0.1313, 0.4147, 0.352], ["O", 0.4294, 0.5993, 0.1919], ["B", 0.5202, 0.5944, 0.2523], ["O", 0.5555, 0.4974, 0.2989], ["B", 0.3963, 0.3317, 0.5442], ["O", 0.4434, 0.4565, 0.0014], ["B", 0.2298, 0.0211, 0.4444], ["O", 0.636, 0.2765, 0.685], ["B", 0.6058, 0.1745, 0.6521], ["O", 0.2038, 0.2206, 0.2223], ["B", 0.9376, 0.8549, 0.3368], ["B", 0.5644, 0.0511, 0.1619], ["O", 0.2665, 0.4498, 0.1407], ["B", 0.4111, 0.1158, 0.7291], ["B", 0.2467, 0.8968, 0.0197], ["B", 0.1006, 0.6441, 0.2107], ["B", 0.1646, 0.4435, 0.4554], ["O", 0.194, 0.8015, 0.9923], ["O", 0.8803, 0.9154, 0.0559], ["B", 0.4797, 0.6191, 0.497], ["O", 0.8576, 0.1727, 0.0727], ["O", 0.2054, 0.784, 0.4554], ["Ti", 0.2583, 0.6582, 0.4011], ["B", 0.1764, 0.701, 0.0344], ["O", 0.4686, 0.2853, 0.4688], ["O", 0.4313, 0.6403, 0.7983], ["O", 0.1336, 0.9632, 0.4445], ["O", 0.7537, 0.9597, 0.5256], ["O", 0.4138, 0.4341, 0.5799], ["O", 0.9442, 0.5451, 0.4355], ["O", 0.9313, 0.4098, 0.0878], ["B", 0.0414, 0.234, 0.7073], ["B", 0.8896, 0.4813, 0.5093], ["Ti", 0.7909, 0.1567, 0.1898], ["Ti", 0.7831, 0.335, 0.3509], ["O", 0.62, 0.1574, 0.1673], ["Ti", 0.4987, 0.8518, 0.039], ["O", 0.4789, 0.8129, 0.8466], ["B", 0.6125, 0.5075, 0.3942], ["B", 0.2043, 0.2955, 0.6014], ["O", 0.1507, 0.3732, 0.5415], ["O", 0.818, 0.4969, 0.9673], ["O", 0.9058, 0.4373, 0.2821], ["O", 0.7926, 0.8554, 0.8973], ["O", 0.5555, 0.9976, 0.0703], ["O", 0.8394, 0.5482, 0.7863], ["O", 0.4399, 0.692, 0.993], ["B", 0.4367, 0.2998, 0.3633], ["Ti", 0.9407, 0.1664, 0.928], ["O", 0.4557, 0.6406, 0.6052], ["O", 0.3299, 0.2531, 0.9785], ["O", 0.314, 0.9975, 0.5116], ["O", 0.2306, 0.1001, 0.904], ["O", 0.5839, 0.4536, 0.7383], ["O", 0.4885, 0.8207, 0.1833], ["Ti", 0.4764, 0.7699, 0.6975], ["O", 0.8943, 0.318, 0.9194], ["B", 0.7999, 0.5739, 0.8891], ["B", 0.801, 0.5742, 0.6865], ["Ti", 0.2341, 0.3644, 0.249], ["O", 0.6788, 0.1204, 0.5883], ["B", 0.9625, 0.5273, 0.326], ["O", 0.865, 0.0368, 0.9026], ["O", 0.5294, 0.0238, 0.2656], ["B", 0.5533, 0.788, 0.2662], ["O", 0.3871, 0.1813, 0.8171], ["O", 0.3693, 0.4185, 0.7941], ["O", 0.0099, 0.5984, 0.2587], ["O", 0.5856, 0.857, 0.3497], ["O", 0.3563, 0.9051, 0.0207], ["O", 0.348, 0.3632, 0.344], ["O", 0.6093, 0.8007, 0.6403], ["O", 0.8042, 0.0108, 0.2085], ["Ti", 0.4294, 0.3443, 0.9091], ["O", 0.3847, 0.8621, 0.6299], ["B", 0.8742, 0.3994, 0.178], ["B", 0.5897, 0.2141, 0.2646], ["B", 0.1688, 0.1482, 0.2983], ["B", 0.1574, 0.0738, 0.9866], ["O", 0.8449, 0.519, 0.5994], ["O", 0.178, 0.983, 0.0463], ["O", 0.5082, 0.1253, 0.6754], ["O", 0.9978, 0.2037, 0.4742], ["O", 0.7183, 0.6479, 0.6765], ["B", 0.5674, 0.9671, 0.3539], ["B", 0.4474, 0.71, 0.886], ["O", 0.57, 0.3083, 0.8662], ["B", 0.8768, 0.9361, 0.1631], ["O", 0.7736, 0.7675, 0.5374], ["O", 0.1506, 0.2373, 0.6795], ["B", 0.6702, 0.032, 0.5209], ["O", 0.4086, 0.6466, 0.417], ["O", 0.0248, 0.8127, 0.3939], ["O", 0.3113, 0.2689, 0.5814], ["B", 0.8431, 0.9397, 0.9515], ["B", 0.8803, 0.4046, 0.9829], ["O", 0.5871, 0.6821, 0.2746], ["B", 0.7864, 0.863, 0.4819], ["O", 0.5862, 0.0249, 0.4475], ["O", 0.2026, 0.5459, 0.4779], ["Ti", 0.4497, 0.5066, 0.7084], ["O", 0.7054, 0.4466, 0.4054], ["O", 0.882, 0.205, 0.3205], ["Ti", 0.3586, 0.5558, 0.0692], ["O", 0.2431, 0.1028, 0.3691], ["B", 0.9526, 0.2844, 0.5365], ["O", 0.58, 0.5712, 0.4794], ["O", 0.0919, 0.6845, 0.1089], ["O", 0.0643, 0.1322, 0.0022], ["B", 0.3104, 0.1742, 0.9027], ["O", 0.3404, 0.0362, 0.6993], ["O", 0.0068, 0.1769, 0.7928], ["B", 0.3458, 0.9651, 0.6131], ["B", 0.599, 0.3442, 0.7657], ["O", 0.8858, 0.3647, 0.4846], ["O", 0.8383, 0.8636, 0.3843], ["O", 0.0577, 0.1282, 0.3052], ["B", 0.7257, 0.7747, 0.94], ["O", 0.4886, 0.2525, 0.2758], ["O", 0.2374, 0.6142, 0.0036], ["O", 0.9656, 0.2911, 0.6441], ["O", 0.7455, 0.6669, 0.9141], ["B", 0.1209, 0.8532, 0.4316]]}, "structure_after_r2scan": {"lattice_angstrom": [[12.142, 0.229, 0.197], [0.229, 12.179, -0.016], [0.197, -0.016, 12.669]], "sites_fractional": [["O", 0.6713, 0.2362, 0.3334], ["O", 0.6527, 0.8121, 0.9833], ["B", 0.6988, 0.717, 0.6121], ["O", 0.7778, 0.347, 0.203], ["O", 0.1874, 0.6522, 0.2907], ["B", 0.9849, 0.1755, 0.3565], ["O", 0.9533, 0.8793, 0.2433], ["O", 0.1253, 0.4201, 0.3485], ["O", 0.4465, 0.5914, 0.1891], ["B", 0.5257, 0.5863, 0.2604], ["O", 0.5532, 0.4918, 0.3151], ["B", 0.3864, 0.3403, 0.5385], ["O", 0.4416, 0.4571, 0.9941], ["B", 0.2293, 0.0148, 0.4238], ["O", 0.6219, 0.2613, 0.6704], ["B", 0.5947, 0.1624, 0.6311], ["O", 0.2209, 0.2321, 0.2219], ["B", 0.9242, 0.8495, 0.3434], ["B", 0.5657, 0.0505, 0.1597], ["O", 0.2716, 0.4641, 0.1411], ["B", 0.395, 0.1171, 0.6986], ["B", 0.2572, 0.9108, 0.0571], ["B", 0.0914, 0.6435, 0.2351], ["B", 0.1481, 0.4409, 0.4517], ["O", 0.1875, 0.8287, 0.0857], ["O", 0.9034, 0.914, 0.0687], ["B", 0.463, 0.6213, 0.5025], ["O", 0.8702, 0.18, 0.0815], ["O", 0.1806, 0.7829, 0.4765], ["Ti", 0.2415, 0.6579, 0.4207], ["B", 0.1806, 0.7182, 0.081], ["O", 0.4603, 0.2937, 0.4629], ["O", 0.4439, 0.6404, 0.7962], ["O", 0.1306, 0.964, 0.4195], ["O", 0.7314, 0.9309, 0.5179], ["O", 0.4046, 0.4387, 0.5807], ["O", 0.9345, 0.533, 0.4489], ["O", 0.9313, 0.426, 0.1045], ["B", 0.0333, 0.2307, 0.7049], ["B", 0.8851, 0.4612, 0.5166], ["Ti", 0.7962, 0.1599, 0.1913], ["Ti", 0.7796, 0.3341, 0.3551], ["O", 0.6241, 0.1531, 0.1752], ["Ti", 0.5141, 0.8535, 0.0365], ["O", 0.4778, 0.8148, 0.8406], ["B", 0.607, 0.5061, 0.4077], ["B", 0.1884, 0.2996, 0.593], ["O", 0.1242, 0.3647, 0.5289], ["O", 0.847, 0.5232, 0.9737], ["O", 0.8982, 0.4409, 0.2924], ["O", 0.8235, 0.8676, 0.9097], ["O", 0.5603, 0.0029, 0.0674], ["O", 0.8444, 0.532, 0.7892], ["O", 0.4639, 0.6883, 0.9847], ["B", 0.4324, 0.308, 0.3608], ["Ti", 0.9583, 0.1807, 0.938], ["O", 0.4327, 0.6455, 0.6068], ["O", 0.3285, 0.2514, 0.9515], ["O", 0.3092, 0.98, 0.4898], ["O", 0.2423, 0.0905, 0.8946], ["O", 0.5789, 0.4441, 0.7214], ["O", 0.521, 0.8111, 0.1713], ["Ti", 0.4704, 0.7717, 0.6968], ["O", 0.9103, 0.3329, 0.9403], ["B", 0.8205, 0.5814, 0.8856], ["B", 0.8072, 0.5543, 0.6919], ["Ti", 0.2367, 0.378, 0.2464], ["O", 0.6736, 0.1068, 0.5711], ["B", 0.9522, 0.5265, 0.3415], ["O", 0.8998, 0.0427, 0.9254], ["O", 0.5221, 0.0154, 0.2545], ["B", 0.5623, 0.7811, 0.2647], ["O", 0.3778, 0.1812, 0.7865], ["O", 0.3622, 0.43, 0.7911], ["O", 0.9975, 0.6054, 0.2834], ["O", 0.5792, 0.8538, 0.3459], ["O", 0.365, 0.8961, 0.0324], ["O", 0.3472, 0.3787, 0.3389], ["O", 0.6067, 0.78, 0.6405], ["O", 0.8111, 0.0128, 0.2108], ["Ti", 0.4236, 0.3524, 0.8981], ["O", 0.3877, 0.8723, 0.6266], ["B", 0.8712, 0.4076, 0.1898], ["B", 0.5886, 0.214, 0.2665], ["B", 0.1795, 0.1554, 0.2884], ["B", 0.1783, 0.0878, 0.9875], ["O", 0.8482, 0.4865, 0.6126], ["O", 0.2027, 0.013, 0.0624], ["O", 0.4945, 0.1156, 0.6442], ["O", 0.9988, 0.186, 0.4635], ["O", 0.7283, 0.634, 0.6774], ["B", 0.5643, 0.9654, 0.3413], ["B", 0.4612, 0.71, 0.8819], ["O", 0.561, 0.3026, 0.8485], ["B", 0.8888, 0.9355, 0.1721], ["O", 0.7601, 0.7381, 0.5225], ["O", 0.1423, 0.2466, 0.6764], ["B", 0.6636, 0.0198, 0.5042], ["O", 0.3939, 0.6465, 0.4234], ["O", 0.0023, 0.8243, 0.4164], ["O", 0.2979, 0.2807, 0.5694], ["B", 0.873, 0.9452, 0.9681], ["B", 0.8954, 0.4232, 0.9986], ["O", 0.5885, 0.6737, 0.2856], ["B", 0.7664, 0.8352, 0.4697], ["O", 0.5901, 0.0299, 0.4245], ["O", 0.1882, 0.5382, 0.484], ["Ti", 0.4459, 0.5094, 0.7028], ["O", 0.7041, 0.4474, 0.4206], ["O", 0.8822, 0.2023, 0.3188], ["Ti", 0.3713, 0.5647, 0.0715], ["O", 0.2487, 0.0993, 0.3551], ["B", 0.9488, 0.2621, 0.5295], ["O", 0.5668, 0.5728, 0.4877], ["O", 0.0902, 0.674, 0.1339], ["O", 0.0882, 0.1574, 0.0003], ["B", 0.3122, 0.172, 0.8774], ["O", 0.3167, 0.0506, 0.664], ["O", 0.0058, 0.1902, 0.799], ["B", 0.3376, 0.967, 0.5924], ["B", 0.5888, 0.3333, 0.7485], ["O", 0.8831, 0.3477, 0.4827], ["O", 0.8165, 0.8376, 0.3717], ["O", 0.0668, 0.1426, 0.289], ["B", 0.75, 0.7872, 0.932], ["O", 0.4845, 0.2512, 0.278], ["O", 0.2537, 0.6503, 0.0281], ["O", 0.9517, 0.2584, 0.6344], ["O", 0.7741, 0.6833, 0.8939], ["B", 0.1049, 0.8575, 0.4375]]}, "run_times": ["r²SCAN and HSE06 on the channel's crystal in our DFT code (8 atoms): 8 s on 16 vCPUs (Intel Xeon).", "melt, quench and vibrations of the glass with PET-MAD, 6 runs (130 atoms): 1,421 to 1,975 s each on 4 vCPUs (Intel Xeon).", "r²SCAN relaxation of the glass in our DFT code, 6 runs (130 atoms): 247 to 1,695 s each on 16 vCPUs (AMD EPYC, Intel Xeon).", "levels of the glass in our DFT code, once with HSE06 and twice with dielectric-dependent PBE0, 6 runs (130 atoms): 277 to 676 s each on 16 vCPUs (AMD EPYC).", "melt and quench of the insulator on the channel with PET-MAD, 10 runs (297 atoms): 722 to 1,827 s each on 16 vCPUs (AMD EPYC, Intel Xeon).", "r²SCAN relaxation of the stack in our DFT code, 10 runs (393 atoms): 188 to 822 s each on 16 vCPUs (AMD EPYC, Intel Xeon)."]}